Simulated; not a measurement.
{"series": "ZrO2 with n Ge on cation sites and n Sn on cation sites, in a cell of 32 formula units, stress-free", "what_changes": "the number n", "about": "These values are gathered from the members' own records, and the series may have further members that aren't given here. A pair of members is compared in the methods that have both. The methods disagree on it if two put it in opposite orders, each by more than any stated margin, and it's otherwise too close to tell if one is within that margin. Signs are counted likewise. A percentage is null where the mean size is within the margin. Agreement between methods doesn't show that they're right.", "quantities": [{"quantity": "the monoclinic (P2₁/c) phase's energy over the polar phase's, in meV per formula unit", "methods_and_checks": ["DFT, from structures that the learned potential PET-MAD proposed. Each semilocal functional has its own relaxations, and any other method is a single point on those of r²SCAN+rVV10. The nearest checks against measurements follow, for r²SCAN+rVV10. The tetragonal phase's energy over the monoclinic's at 0 K, against the heats of that change in hot HfO2 and ZrO2: 28% too high on 2 values (mark 30%); the change is 98% off. This missed our marks. Whether the dopants with which one lab found a high remanent polarisation (Y, La, Sr, Ba, Nd, Sm and Er) favour polar over monoclinic HfO2, at 6.25%, more than those with a low one (Al, Ga, In, Mg, Co and Ni): 42 of 42 pairs go the right way. This met our marks. The order within either group wasn't tested. Which way HfO2's phases move with more Y, Sr, Ba, Mg or Ce, against experiment: 5 of 6 go the right way. This met our marks. The wrong one is Mg's."], "members": [{"member": "n = 0 (Zr32O64)", "r²SCAN+rVV10": -34.2, "r²SCAN": -50.4, "PBEsol": -52.7, "LDA": -39.5, "HSE06": -62.7, "RPA@r²SCAN": -39.3}, {"member": "n = 1 (Zr30GeSnO64)", "r²SCAN+rVV10": -28.5, "r²SCAN": -44.0, "PBEsol": -46.3, "LDA": -34.1, "HSE06": -57.1}, {"member": "n = 2 (Zr28Ge2Sn2O64)", "r²SCAN+rVV10": -20.5, "r²SCAN": -32.8, "PBEsol": -36.8, "LDA": -26.2, "HSE06": -45.3}], "agreement": {"margin": 2.0, "all methods": {"on_each_member's_sign": {"agree": 3, "disagree": 0}, "on_each_pair's_order": {"agree": 3, "disagree": 0}}, "r²SCAN against r²SCAN+rVV10": {"on_each_member's_sign": {"agree": 3, "disagree": 0}, "on_each_pair's_order": {"agree": 3, "disagree": 0}, "mean_difference": -14.7, "mean_absolute_difference_as_percent_of_the_mean_size": 52.9, "mean_absolute_difference_in_changes_between_members_as_percent_of_their_mean_size": 28.5}, "PBEsol against r²SCAN+rVV10": {"on_each_member's_sign": {"agree": 3, "disagree": 0}, "on_each_pair's_order": {"agree": 3, "disagree": 0}, "mean_difference": -17.5, "mean_absolute_difference_as_percent_of_the_mean_size": 63.2, "mean_absolute_difference_in_changes_between_members_as_percent_of_their_mean_size": 16.1}, "LDA against r²SCAN+rVV10": {"on_each_member's_sign": {"agree": 3, "disagree": 0}, "on_each_pair's_order": {"agree": 3, "disagree": 0}, "mean_difference": -5.53, "mean_absolute_difference_as_percent_of_the_mean_size": 20.0, "mean_absolute_difference_in_changes_between_members_as_percent_of_their_mean_size": 2.9}, "HSE06 against r²SCAN+rVV10": {"on_each_member's_sign": {"agree": 3, "disagree": 0}, "on_each_pair's_order": {"agree": 3, "disagree": 0}, "mean_difference": -27.3, "mean_absolute_difference_as_percent_of_the_mean_size": 98.4, "mean_absolute_difference_in_changes_between_members_as_percent_of_their_mean_size": 27.7}}}, {"quantity": "the tetragonal (P4₂/nmc) phase's energy over the polar phase's, in meV per formula unit", "methods_and_checks": ["DFT, from structures that the learned potential PET-MAD proposed. Each semilocal functional has its own relaxations, and any other method is a single point on those of r²SCAN+rVV10. The nearest checks against measurements follow, for r²SCAN+rVV10. The tetragonal phase's energy over the monoclinic's at 0 K, against the heats of that change in hot HfO2 and ZrO2: 28% too high on 2 values (mark 30%); the change is 98% off. This missed our marks. Whether the dopants with which one lab found a high remanent polarisation (Y, La, Sr, Ba, Nd, Sm and Er) favour polar over monoclinic HfO2, at 6.25%, more than those with a low one (Al, Ga, In, Mg, Co and Ni): 42 of 42 pairs go the right way. This met our marks. The order within either group wasn't tested. Which way HfO2's phases move with more Y, Sr, Ba, Mg or Ce, against experiment: 5 of 6 go the right way. This met our marks. The wrong one is Mg's."], "members": [{"member": "n = 0 (Zr32O64)", "r²SCAN+rVV10": 26.8, "r²SCAN": 30.4, "PBEsol": 26.0, "LDA": 10.1, "HSE06": 31.7, "RPA@r²SCAN": 24.3}, {"member": "n = 1 (Zr30GeSnO64)", "r²SCAN+rVV10": -2.3, "r²SCAN": 1.6, "PBEsol": 0.1, "LDA": -15.9, "HSE06": 2.7}, {"member": "n = 2 (Zr28Ge2Sn2O64)", "r²SCAN+rVV10": -23.1, "r²SCAN": -18.3, "PBEsol": -17.6, "LDA": -32.2, "HSE06": -16.2}], "agreement": {"margin": 2.0, "all methods": {"on_each_member's_sign": {"agree": 2, "disagree": 1}, "on_each_pair's_order": {"agree": 3, "disagree": 0}}, "r²SCAN against r²SCAN+rVV10": {"on_each_member's_sign": {"agree": 2, "disagree": 0, "too_close_to_tell": 1}, "on_each_pair's_order": {"agree": 3, "disagree": 0}, "mean_difference": 4.1, "mean_absolute_difference_as_percent_of_the_mean_size": 23.6, "mean_absolute_difference_in_changes_between_members_as_percent_of_their_mean_size": 2.4}, "PBEsol against r²SCAN+rVV10": {"on_each_member's_sign": {"agree": 2, "disagree": 0, "too_close_to_tell": 1}, "on_each_pair's_order": {"agree": 3, "disagree": 0}, "mean_difference": 2.37, "mean_absolute_difference_as_percent_of_the_mean_size": 16.7, "mean_absolute_difference_in_changes_between_members_as_percent_of_their_mean_size": 12.6}, "LDA against r²SCAN+rVV10": {"on_each_member's_sign": {"agree": 3, "disagree": 0}, "on_each_pair's_order": {"agree": 3, "disagree": 0}, "mean_difference": -13.1, "mean_absolute_difference_as_percent_of_the_mean_size": 75.5, "mean_absolute_difference_in_changes_between_members_as_percent_of_their_mean_size": 15.2}, "HSE06 against r²SCAN+rVV10": {"on_each_member's_sign": {"agree": 2, "disagree": 1}, "on_each_pair's_order": {"agree": 3, "disagree": 0}, "mean_difference": 5.6, "mean_absolute_difference_as_percent_of_the_mean_size": 32.2, "mean_absolute_difference_in_changes_between_members_as_percent_of_their_mean_size": 4.0}}}, {"quantity": "the polar phase's gap, in eV", "methods_and_checks": ["DFT, from structures that the learned potential PET-MAD proposed. Each semilocal functional has its own relaxations, and any other method is a single point on those of r²SCAN+rVV10. The gap counts a defect's level. The nearest checks against measurements follow. The HSE06 gap, against a film of Hf0.5Zr0.5O2: 6% too high on 1 value (mark 10%). This met our marks."], "members": [{"member": "n = 0 (Zr32O64)", "r²SCAN+rVV10": 4.4, "r²SCAN": 4.4, "PBEsol": 3.87, "LDA": 3.9, "HSE06": 5.52, "G₀W₀@r²SCAN": 5.76}, {"member": "n = 1 (Zr30GeSnO64)", "r²SCAN+rVV10": 4.21, "r²SCAN": 4.24, "PBEsol": 3.56, "LDA": 3.59, "HSE06": 5.31}, {"member": "n = 2 (Zr28Ge2Sn2O64)", "r²SCAN+rVV10": 4.35, "r²SCAN": 4.41, "PBEsol": 3.67, "LDA": 3.69, "HSE06": 5.45}], "agreement": {"margin": 0.03, "all methods": {"on_each_member's_sign": {"agree": 3, "disagree": 0}, "on_each_pair's_order": {"agree": 2, "disagree": 0, "too_close_to_tell": 1}}, "r²SCAN against r²SCAN+rVV10": {"on_each_member's_sign": {"agree": 3, "disagree": 0}, "on_each_pair's_order": {"agree": 2, "disagree": 0, "too_close_to_tell": 1}, "mean_difference": 0.03, "mean_absolute_difference_as_percent_of_the_mean_size": 0.7, "mean_absolute_difference_in_changes_between_members_as_percent_of_their_mean_size": 31.6}, "PBEsol against r²SCAN+rVV10": {"on_each_member's_sign": {"agree": 3, "disagree": 0}, "on_each_pair's_order": {"agree": 3, "disagree": 0}, "mean_difference": -0.62, "mean_absolute_difference_as_percent_of_the_mean_size": 14.4, "mean_absolute_difference_in_changes_between_members_as_percent_of_their_mean_size": 78.9}, "LDA against r²SCAN+rVV10": {"on_each_member's_sign": {"agree": 3, "disagree": 0}, "on_each_pair's_order": {"agree": 3, "disagree": 0}, "mean_difference": -0.593, "mean_absolute_difference_as_percent_of_the_mean_size": 13.7, "mean_absolute_difference_in_changes_between_members_as_percent_of_their_mean_size": 84.2}, "HSE06 against r²SCAN+rVV10": {"on_each_member's_sign": {"agree": 3, "disagree": 0}, "on_each_pair's_order": {"agree": 3, "disagree": 0}, "mean_difference": 1.11, "mean_absolute_difference_as_percent_of_the_mean_size": 25.6, "mean_absolute_difference_in_changes_between_members_as_percent_of_their_mean_size": 10.5}}}, {"quantity": "the barrier to uniform reversal by the tetragonal structure, in meV per formula unit", "methods_and_checks": ["DFT, from structures that the learned potential PET-MAD proposed. Each semilocal functional has its own relaxations, and any other method is a single point on those of r²SCAN+rVV10. A barrier is its top over the starting state, so it leaves out the larger climb from any lower structure on the way. Barriers have no measured values. The nearest checks against measurements follow, for r²SCAN+rVV10. The steepest slope of a uniform reversal's energy against its polarisation, on the route where it's least, against the coercive fields along c of (111) HfO2 films with Ce, Y or Zr: 7.7 times as large on 5 values (mark 50%). This missed our marks. Films switch by nuclei and moving walls."], "members": [{"member": "n = 0 (Zr32O64)", "r²SCAN+rVV10": 42.2, "r²SCAN": 40.8, "PBEsol": 41.5, "LDA": 39.0, "HSE06": 41.1, "RPA@r²SCAN": 45.6}, {"member": "n = 1 (Zr30GeSnO64)", "r²SCAN+rVV10": 25.6, "r²SCAN": 24.0, "PBEsol": 26.2, "LDA": 26.0, "HSE06": 23.3}, {"member": "n = 2 (Zr28Ge2Sn2O64)", "note": "Its own record lists a doubt. In r²SCAN+rVV10 the band by the tetragonal structure passes through a structure 23 meV per formula unit below both polar states. The barrier that is given counts from the start, and the climb out of that structure is larger.", "r²SCAN+rVV10": 17.9, "r²SCAN": 17.3, "PBEsol": 18.2, "LDA": 18.1, "HSE06": 18.1}], "agreement": {"margin": 2.0, "all methods": {"on_each_member's_sign": {"agree": 3, "disagree": 0}, "on_each_pair's_order": {"agree": 3, "disagree": 0}}, "r²SCAN against r²SCAN+rVV10": {"on_each_member's_sign": {"agree": 3, "disagree": 0}, "on_each_pair's_order": {"agree": 3, "disagree": 0}, "mean_difference": -1.2, "mean_absolute_difference_as_percent_of_the_mean_size": 4.2, "mean_absolute_difference_in_changes_between_members_as_percent_of_their_mean_size": 4.1}, "PBEsol against r²SCAN+rVV10": {"on_each_member's_sign": {"agree": 3, "disagree": 0}, "on_each_pair's_order": {"agree": 3, "disagree": 0}, "mean_difference": 0.0667, "mean_absolute_difference_as_percent_of_the_mean_size": 1.9, "mean_absolute_difference_in_changes_between_members_as_percent_of_their_mean_size": 5.3}, "LDA against r²SCAN+rVV10": {"on_each_member's_sign": {"agree": 3, "disagree": 0}, "on_each_pair's_order": {"agree": 3, "disagree": 0}, "mean_difference": -0.867, "mean_absolute_difference_as_percent_of_the_mean_size": 4.4, "mean_absolute_difference_in_changes_between_members_as_percent_of_their_mean_size": 14.8}, "HSE06 against r²SCAN+rVV10": {"on_each_member's_sign": {"agree": 3, "disagree": 0}, "on_each_pair's_order": {"agree": 3, "disagree": 0}, "mean_difference": -1.07, "mean_absolute_difference_as_percent_of_the_mean_size": 4.2, "mean_absolute_difference_in_changes_between_members_as_percent_of_their_mean_size": 10.3}}}, {"quantity": "the barrier to uniform reversal across the cation planes, in meV per formula unit", "methods_and_checks": ["DFT, from structures that the learned potential PET-MAD proposed. Each semilocal functional has its own relaxations, and any other method is a single point on those of r²SCAN+rVV10. A barrier is its top over the starting state, so it leaves out the larger climb from any lower structure on the way. Barriers have no measured values. The nearest checks against measurements follow, for r²SCAN+rVV10. The steepest slope of a uniform reversal's energy against its polarisation, on the route where it's least, against the coercive fields along c of (111) HfO2 films with Ce, Y or Zr: 7.7 times as large on 5 values (mark 50%). This missed our marks. Films switch by nuclei and moving walls."], "members": [{"member": "n = 0 (Zr32O64)", "r²SCAN+rVV10": 129.1, "r²SCAN": 142.4, "PBEsol": 134.8, "LDA": 130.7, "HSE06": 163.8, "RPA@r²SCAN": 144.0}, {"member": "n = 1 (Zr30GeSnO64)", "r²SCAN+rVV10": 135.4, "r²SCAN": 151.5, "PBEsol": 138.3, "LDA": 131.6, "HSE06": 173.2}, {"member": "n = 2 (Zr28Ge2Sn2O64)", "r²SCAN+rVV10": 144.1, "r²SCAN": 163.8, "PBEsol": 142.9, "LDA": 133.1, "HSE06": 186.9}], "agreement": {"margin": 2.0, "all methods": {"on_each_member's_sign": {"agree": 3, "disagree": 0}, "on_each_pair's_order": {"agree": 1, "disagree": 0, "too_close_to_tell": 2}}, "r²SCAN against r²SCAN+rVV10": {"on_each_member's_sign": {"agree": 3, "disagree": 0}, "on_each_pair's_order": {"agree": 3, "disagree": 0}, "mean_difference": 16.4, "mean_absolute_difference_as_percent_of_the_mean_size": 12.0, "mean_absolute_difference_in_changes_between_members_as_percent_of_their_mean_size": 42.7}, "PBEsol against r²SCAN+rVV10": {"on_each_member's_sign": {"agree": 3, "disagree": 0}, "on_each_pair's_order": {"agree": 3, "disagree": 0}, "mean_difference": 2.47, "mean_absolute_difference_as_percent_of_the_mean_size": 2.4, "mean_absolute_difference_in_changes_between_members_as_percent_of_their_mean_size": 46.0}, "LDA against r²SCAN+rVV10": {"on_each_member's_sign": {"agree": 3, "disagree": 0}, "on_each_pair's_order": {"agree": 1, "disagree": 0, "too_close_to_tell": 2}, "mean_difference": -4.4, "mean_absolute_difference_as_percent_of_the_mean_size": 4.0, "mean_absolute_difference_in_changes_between_members_as_percent_of_their_mean_size": 84.0}, "HSE06 against r²SCAN+rVV10": {"on_each_member's_sign": {"agree": 3, "disagree": 0}, "on_each_pair's_order": {"agree": 3, "disagree": 0}, "mean_difference": 38.4, "mean_absolute_difference_as_percent_of_the_mean_size": 28.2, "mean_absolute_difference_in_changes_between_members_as_percent_of_their_mean_size": 54.0}}}, {"quantity": "the barrier on the lowest free path found, in meV per formula unit", "methods_and_checks": ["DFT, from structures that the learned potential PET-MAD proposed. Each semilocal functional has its own relaxations, and any other method is a single point on those of r²SCAN+rVV10. A barrier is its top over the starting state, so it leaves out the larger climb from any lower structure on the way. On a free path the rows of atoms needn't reverse in step, so its barrier depends on the cell's size. The main method is r²SCAN+rVV10. The other methods have only the saddle that is highest in the main one. Barriers have no measured values. The nearest checks against measurements follow, for r²SCAN+rVV10. The steepest slope of a uniform reversal's energy against its polarisation, on the route where it's least, against the coercive fields along c of (111) HfO2 films with Ce, Y or Zr: 7.7 times as large on 5 values (mark 50%). This missed our marks. Films switch by nuclei and moving walls."], "members": [{"member": "n = 0 (Zr32O64)", "note": "Its rows are in step at its top.", "r²SCAN+rVV10": 42.2, "r²SCAN": 40.8, "PBEsol": 41.6, "LDA": 38.3, "HSE06": 40.9}, {"member": "n = 1 (Zr30GeSnO64)", "r²SCAN+rVV10": 14.5, "r²SCAN": 12.7, "PBEsol": 17.4, "LDA": 16.4, "HSE06": 11.7}, {"member": "n = 2 (Zr28Ge2Sn2O64)", "note": "Its own record lists a doubt. In PET-MAD the free path passes through a structure 12 meV per formula unit below both polar states. The barrier that is given counts from the start, and the climb out of that structure is larger. The structure found as the free path's top lies no higher than an end of its path in HSE06 (-0.4 meV per formula unit), so it's no top there, and isn't given as a barrier.", "r²SCAN+rVV10": 2.0, "r²SCAN": 0.9, "PBEsol": 3.4, "LDA": 4.5}], "agreement": {"margin": 2.0, "all methods": {"on_each_member's_sign": {"agree": 2, "disagree": 0, "too_close_to_tell": 1}, "on_each_pair's_order": {"agree": 3, "disagree": 0}}, "r²SCAN against r²SCAN+rVV10": {"on_each_member's_sign": {"agree": 2, "disagree": 0, "too_close_to_tell": 1}, "on_each_pair's_order": {"agree": 3, "disagree": 0}, "mean_difference": -1.43, "mean_absolute_difference_as_percent_of_the_mean_size": 7.3, "mean_absolute_difference_in_changes_between_members_as_percent_of_their_mean_size": 1.7}, "PBEsol against r²SCAN+rVV10": {"on_each_member's_sign": {"agree": 2, "disagree": 0, "too_close_to_tell": 1}, "on_each_pair's_order": {"agree": 3, "disagree": 0}, "mean_difference": 1.23, "mean_absolute_difference_as_percent_of_the_mean_size": 8.3, "mean_absolute_difference_in_changes_between_members_as_percent_of_their_mean_size": 8.7}, "LDA against r²SCAN+rVV10": {"on_each_member's_sign": {"agree": 2, "disagree": 0, "too_close_to_tell": 1}, "on_each_pair's_order": {"agree": 3, "disagree": 0}, "mean_difference": 0.167, "mean_absolute_difference_as_percent_of_the_mean_size": 14.1, "mean_absolute_difference_in_changes_between_members_as_percent_of_their_mean_size": 15.9}, "HSE06 against r²SCAN+rVV10": {"on_each_member's_sign": {"agree": 2, "disagree": 0}, "on_each_pair's_order": {"agree": 1, "disagree": 0}, "mean_difference": -2.05, "mean_absolute_difference_as_percent_of_the_mean_size": 7.2, "mean_absolute_difference_in_changes_between_members_as_percent_of_their_mean_size": 5.4}}}, {"quantity": "the polarisation that reverses by the tetragonal structure, in μC/cm²", "methods_and_checks": ["DFT, from structures that the learned potential PET-MAD proposed. Each semilocal functional has its own relaxations, and any other method is a single point on those of r²SCAN+rVV10. The nearest checks against measurements follow, for r²SCAN+rVV10. The polarisation by the tetragonal route, against spontaneous ones inferred from Y-doped HfO2 films: 12% off on 3 values (mark 20%). This met our marks. That polarisation, against √3 times the remanent one of (111) HfO2 films with Ce, Y or Zr: 2.1 times as large on 5 values (mark 20%); the changes are 46% off; 2 of 2 go the right way. This missed our marks. A remanent value counts only the part of a film that is polar and switches."], "members": [{"member": "n = 0 (Zr32O64)", "r²SCAN+rVV10": 53.7, "r²SCAN": 51.7, "PBEsol": 54.5, "LDA": 56.4}, {"member": "n = 1 (Zr30GeSnO64)", "r²SCAN+rVV10": 47.8, "r²SCAN": 44.9, "PBEsol": 49.0, "LDA": 51.6}, {"member": "n = 2 (Zr28Ge2Sn2O64)", "r²SCAN+rVV10": 39.2, "r²SCAN": 34.9, "PBEsol": 41.5, "LDA": 45.1}], "agreement": {"margin": 0.3, "all methods": {"on_each_member's_sign": {"agree": 3, "disagree": 0}, "on_each_pair's_order": {"agree": 3, "disagree": 0}}, "r²SCAN against r²SCAN+rVV10": {"on_each_member's_sign": {"agree": 3, "disagree": 0}, "on_each_pair's_order": {"agree": 3, "disagree": 0}, "mean_difference": -3.07, "mean_absolute_difference_as_percent_of_the_mean_size": 6.5, "mean_absolute_difference_in_changes_between_members_as_percent_of_their_mean_size": 15.9}, "PBEsol against r²SCAN+rVV10": {"on_each_member's_sign": {"agree": 3, "disagree": 0}, "on_each_pair's_order": {"agree": 3, "disagree": 0}, "mean_difference": 1.43, "mean_absolute_difference_as_percent_of_the_mean_size": 3.1, "mean_absolute_difference_in_changes_between_members_as_percent_of_their_mean_size": 10.3}, "LDA against r²SCAN+rVV10": {"on_each_member's_sign": {"agree": 3, "disagree": 0}, "on_each_pair's_order": {"agree": 3, "disagree": 0}, "mean_difference": 4.13, "mean_absolute_difference_as_percent_of_the_mean_size": 8.8, "mean_absolute_difference_in_changes_between_members_as_percent_of_their_mean_size": 22.1}}}, {"quantity": "the polarisation that reverses across the cation planes, in μC/cm²", "methods_and_checks": ["DFT, from structures that the learned potential PET-MAD proposed. Each semilocal functional has its own relaxations, and any other method is a single point on those of r²SCAN+rVV10. The nearest checks against measurements follow, for r²SCAN+rVV10. The polarisation by the tetragonal route, against spontaneous ones inferred from Y-doped HfO2 films: 12% off on 3 values (mark 20%). This met our marks. That polarisation, against √3 times the remanent one of (111) HfO2 films with Ce, Y or Zr: 2.1 times as large on 5 values (mark 20%); the changes are 46% off; 2 of 2 go the right way. This missed our marks. A remanent value counts only the part of a film that is polar and switches."], "members": [{"member": "n = 0 (Zr32O64)", "r²SCAN+rVV10": 66.5, "r²SCAN": 67.8, "PBEsol": 66.2, "LDA": 66.1}, {"member": "n = 1 (Zr30GeSnO64)", "r²SCAN+rVV10": 72.6, "r²SCAN": 74.8, "PBEsol": 72.0, "LDA": 71.3}, {"member": "n = 2 (Zr28Ge2Sn2O64)", "r²SCAN+rVV10": 81.8, "r²SCAN": 84.9, "PBEsol": 79.8, "LDA": 78.4}], "agreement": {"margin": 0.3, "all methods": {"on_each_member's_sign": {"agree": 3, "disagree": 0}, "on_each_pair's_order": {"agree": 3, "disagree": 0}}, "r²SCAN against r²SCAN+rVV10": {"on_each_member's_sign": {"agree": 3, "disagree": 0}, "on_each_pair's_order": {"agree": 3, "disagree": 0}, "mean_difference": 2.2, "mean_absolute_difference_as_percent_of_the_mean_size": 3.0, "mean_absolute_difference_in_changes_between_members_as_percent_of_their_mean_size": 11.8}, "PBEsol against r²SCAN+rVV10": {"on_each_member's_sign": {"agree": 3, "disagree": 0}, "on_each_pair's_order": {"agree": 3, "disagree": 0}, "mean_difference": -0.967, "mean_absolute_difference_as_percent_of_the_mean_size": 1.3, "mean_absolute_difference_in_changes_between_members_as_percent_of_their_mean_size": 11.1}, "LDA against r²SCAN+rVV10": {"on_each_member's_sign": {"agree": 3, "disagree": 0}, "on_each_pair's_order": {"agree": 3, "disagree": 0}, "mean_difference": -1.7, "mean_absolute_difference_as_percent_of_the_mean_size": 2.3, "mean_absolute_difference_in_changes_between_members_as_percent_of_their_mean_size": 19.6}}}]}